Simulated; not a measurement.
{"formula": "LaTiO3", "space_group": "Pm-3m", "property": "phonon spectrum", "method": {"name": "harmonic phonons by finite displacements in r²SCAN+U", "program": "The DFT code for the forces and phonopy 4.13 for the interpolation, with our own scripts for the force constants and sums", "known_error": "Our tests against measurement had no spectrum whose electrons changed their state."}, "notes": ["The remaining notes are on the crystal's structure and ground state.", "A real form can lie above another if it is made at high pressure or temperature. DFT can also misrank two forms, as r²SCAN puts rutile above anatase, and hcp Co above bcc.", "r²SCAN+U can choose the wrong magnetic order, or give one to a crystal that really has none.", "A U can give moments to a compound with one d electron that really has none, as it does the metal SrVO₃, and VO₂, whose ions really pair."], "caution": "Some of these results are doubtful; see the notes after them.", "values": {"has_imaginary_modes": null, "highest_frequency_cm-1": null, "mean_frequency_cm-1": null, "zero_point_energy_meV_per_atom": null, "vibrational_entropy_J_per_K_mol_atoms": null, "isochoric_heat_capacity_J_per_K_mol_atoms": null}, "structure": {"cell": {"a": 3.946}, "sites": [["La", "1a", 0, 0, 0], ["Ti", "1b", 0.5, 0.5, 0.5], ["O", "3c", 0, 0.5, 0.5]], "relaxed_in": "r²SCAN+U (U = 1.4 eV on Ti)", "starting_structure": "a calculated one from the Materials Project"}, "ground_state": {"method": "r²SCAN+U", "program": "dft", "energy_above_hull_meV_per_atom": 107, "magnetic_order": "ferromagnetic", "kind_of_order_is_decided_in_this_method": false}, "notes_on_the_results": {"notes": ["The spectrum isn't settled, since shifts of the atoms by about 0.003 Å changed the energy or the moments by more than harmonic forces allow.", "So the following numbers, which the forces give all the same, don't count as values. They may be far off, and show neither that the crystal is stable nor that it would distort. They were found by frozen waves at 5 distinct wavevectors, interpolated by phonopy from a superlattice that is at least 11 Å across. The lowest mode is 899i cm⁻¹ at R.", "At Γ the optical modes are at 63 (×3), 230 (×3), 349 (×3) and 626 (×3) cm⁻¹. The whole spectrum's top is 778 cm⁻¹.", "On the zone's boundary, where a wave doubles the cell, the lowest mode at each point is 899i cm⁻¹ at R, 821i cm⁻¹ at M and 35 cm⁻¹ at X.", "With every imaginary mode, which is 19.7% of all, taken as a real one of the same size, the sums over the zone give a mean frequency of 284 cm⁻¹, a zero-point energy of 52.7 meV per atom, and at 298 K an entropy of 26.7 and a heat capacity of 20.7 J/(K·mol of atoms).", "The remaining notes are on the crystal's structure and ground state.", "The crystal lies 107 meV per atom above another structure of this formula, a measured one (COD 1532652) in space group Pnma.", "The magnetic order is undecided, since the lowest states are too close to rank with confidence.", "The crystal comes out as a metal with its U, which suits insulators: a U favours moments, and an order of charges or orbitals that would open a gap can be missed."]}, "run_times": {"this_property": ["r²SCAN+U single point (5 atoms, 2,000 k-points, spin-polarised): 10 s on 4 vCPUs (AMD EPYC).", "r²SCAN+U single point, 11 runs (spin-polarised): from 45 s (5 atoms, 2,000 k-points) to 6.7 min (10 atoms, 10×10×10 k-mesh) on 16 vCPUs (AMD EPYC), summing to 36 min.", "phonopy, phonon spectrum and thermal properties from given force constants (5 atoms): 1 s on 4 vCPUs (Intel Xeon).", "Together these used 9.7 vCPU-hours."]}}